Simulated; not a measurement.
{"formula": "RbPdF3", "space_group": "Pm-3m", "property": "refractive index and optical absorption", "method": {"name": "r²SCAN by independent particles, moved to HSE06's gap, without excitons, local fields, phonons or spin–orbit coupling", "program": "dft", "known_error": "We have no test on magnets, and in our tests on 54 other crystals with direct gaps over 1.2 eV, it missed the refractive index measured below the gap by 3% on average."}, "notes": ["In a magnet one shift for all transitions is crude, and those within an ion's own shell, which colour many such crystals, are missing.", "The onsets share the error of HSE06's gap. In our one test on a magnet of a 4d or 5d metal HSE06's gap was about 2 eV wider than the measured one, and in 44 magnetic insulators of 3d metals it missed by 0.7 eV on average.", "The remaining notes are on the crystal's structure and ground state.", "r²SCAN can choose the wrong magnetic order, or give one to a crystal that really has none."], "caution": "The crystal's structure or ground state is in some doubt; see the notes after the results.", "values": {"refractive_index_at_long_wavelengths": 1.88, "electronic_permittivity": 3.52, "refractive_index_at_589_nm": 1.98, "abbe_number": 10, "onset_of_direct_absorption_at_1_per_μm_eV": 4.03, "onset_above_band_gap_eV": 0.42, "onset_of_direct_absorption_at_10_per_μm_eV": 4.04, "direct_absorption_at_589_nm_per_μm": 0, "efficiency_of_an_ideal_solar_cell_0.5_μm_thick_by_direct_absorption_percent": 0.0}, "structure": {"cell": {"a": 4.3}, "sites": [["Rb", "1a", 0, 0, 0], ["Pd", "1b", 0.5, 0.5, 0.5], ["F", "3c", 0, 0.5, 0.5]], "relaxed_in": "r²SCAN", "starting_structure": "a calculated one from the Materials Project"}, "ground_state": {"method": "r²SCAN", "program": "dft", "energy_above_hull_meV_per_atom": 0, "magnetic_order": "antiferromagnetic"}, "notes_on_the_results": {"notes": ["Every transition is moved up by 1.88 eV, which makes the least direct gap 4.03 eV, as in HSE06. The band gap in HSE06 is 3.61 eV, and without phonons nothing is absorbed between the two.", "The transition across r²SCAN's least direct gap is forbidden or nearly so: its Kane energy 2|p|²/m is under 0.01 eV. No transition at that point up to 3.0 eV higher has a mean Kane energy of 1 eV. But absorption is strong just above that gap, so the transition across the least direct gap doesn't describe the edge.", "Up to 11 eV, the mean ε₂, smoothed, has peaks of 16 at 4.2 eV, 0.49 at 7.2 eV, 1.4 at 8.4 eV and 1.0 at 9.7 eV.", "The remaining notes are on the crystal's structure and ground state.", "Learned potentials relaxed some other structures of this formula and put them higher, and DFT didn't calculate them, so one may still be lower.", "Without a U, the gap in r²SCAN of a compound with moments on an open d shell can be several times too narrow."]}, "run_times": {"this_property": ["HSE06 single point with band energies (10 atoms, 4×4×4 k-mesh, bands at 1 k-point, spin-polarised): 23 s on 16 vCPUs (AMD EPYC).", "r²SCAN single point with independent-particle optics, 2 runs (10 atoms, 6×6×6 k-mesh, spin-polarised): 19 s (1 k-point for the optics, 26 empty bands) and 1.9 min (44 empty bands) on 4 vCPUs (AMD EPYC).", "Together these used 15 vCPU-minutes."]}}